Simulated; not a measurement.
{"film": "amorphous La₂O₃", "guest": "Mg", "charge": "+2", "method": "Plane-wave PAW DFT in our DFT code, at Γ, in fixed periodic cells with one added atom of the guest. Many starts were proposed by a learned potential, and r²SCAN found every structure here, with a cutoff of 330 eV, coarse grids and a held total spin. Energies are single points at those structures, with a free spin and the program's search for lower electronic states, in r²SCAN, r²SCAN+rVV10 and PBEsol at 570 eV, and in HSE06 and DD-PBE0 at 510 eV. (The cutoffs are smooth, and the program's warnings quote their upper ends, 10% higher.) Another method may prefer another site, spin or path than r²SCAN's. DD-PBE0 is PBE0 with 1/ε∞ of exact exchange, here 0.24. A full shell with a wide gap was tested for a magnetic state only in r²SCAN. There is no spin–orbit coupling, and no thermal or zero-point term. A cell's highest filled and lowest empty Kohn–Sham levels are given where they lie at the guest, shifted for its images, which can put them outside the gap.", "cells": "The film is modelled by 6 periodic cells, with no surface, which were chosen from 9 for a low energy and a wide gap. First the learned potential PET-MAD-S 1.6 quenched them from the melt at a median rate of about 400 K/ps, with springs to keep hot anions from pairing. r²SCAN, in an earlier build of our DFT code, then aged each by keeping whichever of over 100 local disturbances lowered it, and r²SCAN+rVV10 relaxed it to zero stress. This record uses 2 of them. Cell 2 is left out, as its film partly crystallised during the searches.", "check_against_measurements": "This film and charge haven't been checked. In the method's main check, which it missed, singly charged ions' barriers in SiO₂ and As₂Se₃ were about a quarter too low. Six looser comparisons were from 56% too low to 31% too high, and four disputed or doubtful measurements were missed by factors of 2 to 9.", "known_errors": "Cells' barriers scatter by a median 21% of their mean. A missed chain leaves a barrier too high, and a missed site too low. Searched twice as hard from another seed, 11 barriers under 2.8 eV moved by a mean of 7% (37% at worst). Higher ones are usually too high: 11 moved by a mean of 12% (39% at worst), mostly downwards. The RPA, at r²SCAN's structures, differed from 113 full shells' barriers by a mean of 4%, and VASP's r²SCAN from 14 barriers by 1%. In cells four times as large, 9 barriers at charge +1 moved by a mean of 1.4%, and 3 other saddles weren't found again. Real films have rarer and deeper traps, and other defects, than a few small cells do.", "film_alone": {"atoms_in_a_cell": {"La": 42, "O": 63}, "density_g_per_cm3": 6.2, "r²SCAN_permittivity_at_Γ_as_a_median_of_three_cells": {"static": 26.45, "optical": 4.24}, "gap_at_Γ_eV": {"r²SCAN": 3.77, "r²SCAN+rVV10": 3.68, "PBEsol": 3.3, "HSE06": 4.79, "DD-PBE0": 5.44}}, "definitions": "A cell's barrier is the highest top on the lowest chain of hops found that takes the guest from its lowest site to a site at least 10 Å away, and counts from the lowest site. The search, in r²SCAN, pulled the guest from the low sites in many directions, ran elastic bands between some of them, converged the saddles that mattered, and relaxed to both sides of each. The other methods were run only at the first site and r²SCAN's one or two highest tops, so they can miss their own highest. It's that atom's own barrier, with no field and no other defect. The charge is the whole cell's, and the barrier has no correction for its images. The film's strain energy is that of its atoms as they stand, with the guest taken away, over the untouched film. Its lasting change compares the last site with the first, each emptied and relaxed. Two of the film's atoms count as bonded up to 0.33 Å over their covalent radii's sum, unless both are Si, Ge, B or P and they share two or more N, O or C neighbours. A bond is listed as broken or made only if their distance also changes by over 0.5 Å, and a metal's contacts with metals, Si or Ge aren't listed.", "this_charge's_mean_energy_over_the_stablest_at_mid-gap_eV": {"r²SCAN": 0.0, "HSE06": 0.0}, "methods_spread_percent_of_r²SCAN's": 12, "methods_agree_on_the_cells'_order": true, "rates": {"about": "log₁₀ of the rate a second of such a move, from each method's mean barrier, with an assumed prefactor of 10¹³ a second, no field, and the film and the charge unchanged. An error of 0.2 eV is 1.5 powers of ten at 400 °C.", "100 °C": {"r²SCAN": -23.6, "r²SCAN+rVV10": -22.8, "PBEsol": -25.1, "HSE06": -27.2, "DD-PBE0": -26.8, "r²SCAN's_slowest_and_fastest_cells": [-24.3, -22.8]}, "400 °C": {"r²SCAN": -7.3, "r²SCAN+rVV10": -6.8, "PBEsol": -8.1, "HSE06": -9.3, "DD-PBE0": -9.1, "r²SCAN's_slowest_and_fastest_cells": [-7.7, -6.8]}}, "by_cell": {"cell 3": {"search": "4 paths that a learned potential proposed, 99 pulls and 12 bands met 102 sites and 16 converged saddles, in 8,183 force calls, of which the last 3,942 gained little or nothing.", "r²SCAN": {"lowest_site": {"film's_bonds_changed": {"broken": {"La–O": 1}, "made": {"La–O": 1}}, "neighbours_Å": "O 1.99, O 1.99, O 2.01, O 2.01", "guest's_Bader_charge_e": 1.72, "cell's_moment_μB": 0, "film's_strain_energy_eV": 3.55}, "highest_top": {"distance_from_the_lowest_site_Å": 3.4, "film's_bonds_changed_since_then": {"broken": {"La–O": 5}, "made": {"La–O": 3}}, "neighbours_Å": "O 1.89, O 1.91, O 1.98, O 2.57, La 2.82, La 2.85", "guest's_Bader_charge_e": 1.71, "cell's_moment_μB": 0, "film's_strain_energy_eV": 4.6}, "hops": [{"top_eV": 0.77, "neighbours_at_the_top_Å": "O 1.96, O 1.99, O 1.99, O 2.55", "next_site_eV": 0.49, "neighbours_there_Å": "O 1.95, O 1.98, O 1.99, O 2.07", "guest_moves_Å": 1.6, "film's_largest_move_Å": 1.3, "lesser_sites_passed": 1}, {"top_eV": 2.65, "neighbours_at_the_top_Å": "O 1.89, O 1.91, O 1.98, O 2.57, La 2.82, La 2.85", "next_site_eV": 1.68, "guest_moves_Å": 2.9, "film's_largest_move_Å": 1.0, "lesser_sites_passed": 1}, {"top_eV": 2.03, "neighbours_at_the_top_Å": "O 1.97, O 1.99, O 2.00, O 2.63", "next_site_eV": 1.06, "neighbours_there_Å": "O 1.96, O 2.00, O 2.02, O 2.03", "guest_moves_Å": 3.5, "film's_largest_move_Å": 3.2, "lesser_sites_passed": 3}, {"top_eV": 1.57, "neighbours_at_the_top_Å": "O 1.96, O 1.96, O 1.97", "next_site_eV": 0.22, "neighbours_there_Å": "O 1.96, O 1.98, O 2.01, O 2.08", "guest_moves_Å": 0.8, "film's_largest_move_Å": 3.4, "lesser_sites_passed": 1}, {"top_eV": 1.59, "neighbours_at_the_top_Å": "O 1.90, O 1.98, O 2.05", "next_site_eV": 1.0, "guest_moves_Å": 1.7, "film's_largest_move_Å": 1.5, "lesser_sites_passed": 3}, {"top_eV": 2.0, "neighbours_at_the_top_Å": "O 1.89, O 1.92, O 1.94, O 2.65", "next_site_eV": 1.86, "neighbours_there_Å": "O 1.91, O 1.96, O 1.99, O 2.06", "guest_moves_Å": 1.6, "film's_largest_move_Å": 1.0}], "film's_bonds_changed_at_the_end": {"broken": {"La–O": 9}, "made": {"La–O": 10}}, "lasting_change_in_the_film_eV": 0.43}}}, "run_times": ["further relaxations at one charge, in r²SCAN at the searches' cutoff, in our DFT code, 2 runs (106 atoms): 3,562 to 3,631 s each on 8 vCPUs (AMD EPYC).", "a stretch of the search for hops, in r²SCAN at the searches' cutoff, in our DFT code, 4 runs (106 atoms): 2,273 to 7,751 s each on 8 vCPUs (AMD EPYC).", "searches for saddles and their ends with a learned potential, and not DFT, 4 runs (106 atoms): 200 to 1,040 s each on one shared H100.", "saddles from proposed paths, in r²SCAN at the searches' cutoff, in our DFT code, 2 runs (106 atoms): 4,074 to 8,507 s each on 8 vCPUs (AMD EPYC).", "a stretch of the search for hops, in r²SCAN at the searches' cutoff, in our DFT code, 7 runs (106 atoms): 3 to 9,278 s each on 16 vCPUs (AMD EPYC, Intel Xeon, Intel Xeon 6975P-C).", "bands that could complete a lower chain, in r²SCAN at the searches' cutoff, in our DFT code, 2 runs (106 atoms): 40 s each on one H100.", "single points in r²SCAN, with the search for lower states, in our DFT code, 8 runs (105 to 106 atoms): 123 to 1,232 s each on 8 vCPUs (AMD EPYC, Intel Xeon).", "single points in r²SCAN, then r²SCAN+rVV10, then PBEsol, with the search for lower states, in our DFT code, 4 runs (106 atoms): 97 to 271 s each on 8 vCPUs (AMD EPYC, Intel Xeon).", "single points in HSE06, then DD-PBE0, with the search for lower states, in our DFT code, 4 runs (106 atoms): 17 to 28 s each on one H100.", "relaxations of the film with the guest taken out, in r²SCAN at the searches' cutoff, in our DFT code, 2 runs (105 atoms): 1,358 to 1,837 s each on 4 vCPUs (Intel Xeon)."]}